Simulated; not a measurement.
{"formula": "NaTlPuCl6", "space_group": "P-31c", "property": "magnetic ground state among collinear orders", "method": {"name": "r²SCAN+rVV10", "program": "dft", "known_error": "On compounds of Ce, Yb and the actinides in our tests, it told rightly whether a magnet has a net moment or is an antiferromagnet in 29 of 41, and gave moments to 30 of 43 that have no magnetic order."}, "notes": ["The moments are spins alone, and a site's is that within a sphere whose radius is about 0.4 of its atom's shortest bond.", "The values with spin–orbit coupling rest on a further run, with no atom moved and the spins started along c. All the others leave it out. A small change in an actinide's spin doesn't show that the coupling matters little.", "A partly filled 5f shell has several states in r²SCAN, and a calculation can end in one that is up to 0.1 eV per atom above the lowest, with another gap and another ranking of the magnetic orders.", "The moments on plutonium are the spins alone, without the orbital moment, which opposes the spin and is usually as large or larger. The real moments on plutonium, and their order, may be quite different, or they may vanish.", "r²SCAN puts the filled 5f levels of plutonium too high and the empty ones too low, so the real gap may be much wider than r²SCAN's, as it was by 1.5 to 2 eV in our tests of three dioxides."], "caution": "Some of these results are doubtful; see the notes after them.", "structure": {"cell": {"a": 7.073, "c": 12.836}, "sites": [["Na", "2c", "1/3", "2/3", 0.25], ["Tl", "2b", 0, 0, 0], ["Pu", "2d", "2/3", "1/3", 0.25], ["Cl", "12i", 0.0176, 0.3778, 0.6346]], "relaxed_in": "r²SCAN+rVV10", "starting_structure": "a calculated one from the Alexandria database"}, "values": {"magnetic_order": "ferromagnetic", "kind_of_order_is_decided_in_this_method": false, "net_moment_μB_per_formula_unit": 4.0, "magnetisation_T": 0.17, "site_moments_μB": {"Pu": 3.87}, "with_spin_orbit": {"sizes_of_spin_moments_μB": {"Pu": 3.68}, "net_spin_moment_μB_per_formula_unit": 3.86}, "without_it_on_the_same_k_points": {"sizes_of_spin_moments_μB": {"Pu": 3.87}, "net_spin_moment_μB_per_formula_unit": 4.0}, "list_of_orders_from_another_structure_or_filling": [{"order": "spins opposed in 2/3 of the Pu–Pu pairs at 7.10 Å and 1/3 at 7.56 Å", "energy_meV_per_magnetic_atom": -211}, {"order": "spins opposed in 2/3 of the Pu–Pu pairs at 7.10 Å and half at 7.56 Å", "energy_meV_per_magnetic_atom": -211}, {"order": "spins opposed in 2/3 of the Pu–Pu pairs at 7.10 Å and 2/3 at 7.56 Å", "energy_meV_per_magnetic_atom": -206}, {"order": "spins opposed in none of the Pu–Pu pairs at 7.10 Å and all at 7.56 Å", "energy_meV_per_magnetic_atom": -0.3}, {"order": "parallel spins", "energy_meV_per_magnetic_atom": 0}]}, "ground_state": {"method": "r²SCAN+rVV10", "program": "dft", "energy_above_hull_meV_per_atom": 21}, "notes_on_the_results": {"notes": ["By their coarse meshes of k-points, the list's energies can be several meV off.", "The magnetic order is undecided, since the lowest states are too close to rank with confidence. One of them has opposed spins and no net moment, and the values are for another.", "This is the lowest state found from six collinear starts. The list's distances and energies, per Pu, are from rougher runs with fewer k-points, on the structure to which parallel spins first relaxed. With the two compared states relaxed and with the full k-points, the best other state (spins opposed in none of the pairs at 7.10 Å and all at 7.56 Å) lies 0.2 meV per Pu higher. The list leaves out further states, from −0.2 up.", "Parallel spins gain 225 meV per Pu by a distortion that changes the crystal's symmetry, to which an opposed order led, and the comparison allows for that. Much of that gain may come from another filling of the f orbitals, and not from the atoms' moves.", "A distortion to a lower symmetry strains the crystal by up to 1.4% and shifts atoms by up to 0.05 Å, which is averaged out in the structure that is given.", "The list is from before parallel spins gained 225 meV per Pu, so its differences hold much of that gain, and aren't couplings of the spins."]}}